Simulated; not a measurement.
{"formula": "Mg2TeSe", "space_group": "P3m1", "property": "Seebeck coefficient against doping and temperature", "of": {"carriers": "holes"}, "method": {"name": "Boltzmann equation at a constant relaxation time, on r²SCAN's bands with spin–orbit coupling and without rVV10", "program": "The DFT code and BoltzTraP2 26.3.1", "known_error": "In our only tests with gaps over 1 eV in r²SCAN, on three oxides and TiCoSb, whose gaps reach 2.2 eV, it fell short of all 14 measured coefficients, typically by a third."}, "notes": ["BoltzTraP2 interpolated the bands from 128 k-points that symmetry leaves distinct, and misses further points near the edges by about 1 meV.", "Each mass is that of one parabolic band with as many holes and the same conductivity or Seebeck coefficient.", "While one sign of carrier conducts, the coefficient depends on how the relaxation time changes with energy, and not on its length. The second set of values has scattering in proportion to the density of states, which in doped crystals missed measurements by more, nearly always falling short, and sometimes had the wrong sign.", "The highest power factor is sought among the dopings of 10¹⁷ to 10²¹ per cm³ that give the coefficient the carriers' own sign, and leave the Fermi level within 0.5 eV of the gap.", "Doping only moves the Fermi level in the static crystal's bands, which is crude at 10²¹ per cm³. Phonon drag and polarons are left out, and whether the crystal can be so doped or so heated isn't calculated.", "The remaining notes are on the crystal's structure and ground state.", "The gap in r²SCAN+rVV10 is typically 20 to 30% too narrow, by our tests.", "With spin–orbit coupling a gap in r²SCAN+rVV10 is usually too narrow, so it needn't be nearer the real one than the gap without."], "caution": "Some of these results are doubtful; see the notes after them.", "structure": {"cell": {"a": 4.38, "c": 7.116}, "sites": [["Mg", "1a", 0, 0, 0], ["Mg", "1b", "1/3", "2/3", 0.4598], ["Te", "1a", 0, 0, 0.6073], ["Se", "1b", "1/3", "2/3", 0.0989]], "relaxed_in": "r²SCAN+rVV10", "starting_structure": "a calculated one from the Alexandria database"}, "values": {"net_doping_per_cm3": [1e+18, 1e+19, 1e+20, 1e+21], "seebeck_coefficient_microvolt_per_K": {"300 K": [498, 303, 123, 25], "600 K": [578, 380, 188, 57], "900 K": [628, 430, 237, 91]}, "seebeck_coefficient_with_scattering_by_density_of_states_microvolt_per_K": {"300 K": [438, 247, 91, 1], "600 K": [532, 335, 148, 12], "900 K": [580, 382, 188, 33]}, "seebeck_coefficient_by_axis_microvolt_per_K": {"a": {"300 K": [499, 304, 124, 24], "600 K": [578, 380, 188, 54], "900 K": [627, 429, 235, 89]}, "c": {"300 K": [450, 254, 83, 93], "600 K": [573, 377, 210, 154], "900 K": [700, 504, 325, 186]}}, "conductivity_over_relaxation_time_1e18_per_ohm_m_s": {"300 K": [0.044, 0.43, 3.9, 20], "600 K": [0.036, 0.36, 3.3, 20], "900 K": [0.03, 0.3, 2.8, 19]}, "conductivity_over_relaxation_time_by_axis_1e18_per_ohm_m_s": {"a": {"300 K": [0.065, 0.64, 5.8, 29], "600 K": [0.053, 0.53, 4.9, 29], "900 K": [0.044, 0.44, 4.2, 28]}, "c": {"300 K": [0.002, 0.019, 0.12, 1.2], "600 K": [0.0012, 0.012, 0.1, 1.5], "900 K": [0.0012, 0.012, 0.12, 1.8]}}, "fermi_level_below_the_valence_band_top_eV": {"300 K": [-0.09, -0.02, 0.06, 0.29], "600 K": [-0.23, -0.11, 0.03, 0.28], "900 K": [-0.4, -0.22, -0.03, 0.26]}, "conductivity_mass_in_electron_masses": {"300 K": [0.64, 0.65, 0.72, 1.4], "600 K": [0.79, 0.79, 0.85, 1.4], "900 K": [0.94, 0.94, 1.0, 1.5]}, "seebeck_mass_in_electron_masses": {"300 K": [1.0, 1.0, 1.0, 0.84], "600 K": [0.96, 0.96, 0.93, 0.96], "900 K": [0.95, 0.95, 0.94, 1.1]}, "highest_power_factor_over_relaxation_time_1e10_W_per_m_K2_s": {"300 K": 6.3, "600 K": 12, "900 K": 18}, "doping_at_that_power_factor_per_cm3": {"300 K": 6e+19, "600 K": 1e+20, "900 K": 3e+20}, "seebeck_coefficient_at_that_power_factor_microvolt_per_K": {"300 K": 160, "600 K": 173, "900 K": 166}, "gap_of_these_bands_eV": 2.19}, "ground_state": {"method": "r²SCAN+rVV10", "program": "dft", "energy_above_hull_meV_per_atom": 35, "magnetic_order": "none"}, "notes_on_the_results": {"notes": ["The bands have a gap of 2.19 eV, against a gap of 2.45 eV without spin–orbit coupling.", "Within 0.3 eV of their top, the valence bands have maxima at Γ (one valley).", "The values without an axis are for grains of all orientations side by side. It can conduct under 5% as well along c as it does at best, so the coefficient there is of little use.", "The remaining notes are on the crystal's structure and ground state.", "Another structure of this formula, one from Alexandria in space group I-42d, lies 12 meV per atom below the crystal."]}, "run_times": {"this_property": ["r²SCAN single point, 2 runs (4 atoms): 6 s (108 k-points) and 11 s (450 k-points) on 4 vCPUs (AMD EPYC).", "r²SCAN single point with band energies, 2 runs (4 atoms, 108 k-points): 6 s (bands at 7 k-points) and 11 s (bands at 68 k-points) on 4 vCPUs (AMD EPYC).", "r²SCAN+SOC single point with band energies, 3 runs (4 atoms, 108 k-points): from 17 s (bands at 47 k-points) to 21 s (bands at 54 k-points) on 4 vCPUs (AMD EPYC), summing to 56 s.", "BoltzTraP2, band interpolation and Boltzmann transport (4 atoms, 8 bands, 128 irreducible k-points): 6 s on 4 vCPUs (AMD EPYC).", "BoltzTraP2, band interpolation and search for valleys (4 atoms, 8 bands, 128 irreducible k-points): 3 s on 4 vCPUs (AMD EPYC).", "Together these used 6.6 vCPU-minutes."]}}